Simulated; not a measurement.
{"formula": "LiSmCu2P2", "space_group": "P-3m1", "property": "electric field gradients and quadrupole couplings", "method": {"name": "r²SCAN", "program": "our DFT code", "known_error": "In our tests on 74 crystals, 83 quadrupole couplings of various elements lay typically 10% from the measured ones, and within 25% four times in five, though small ones can be far off."}, "notes": ["The gradients are for atoms at rest. Vzz is the tensor's principal value of largest size. A coupling is the size of eQVzz/h, for the isotope's tabulated quadrupole moment Q (Stone, IAEA, INDC(NDS)-0833, 2021).", "In our tests on five metals of lanthanides with 4f in the core, each relaxed in both codes, our DFT code's and VASP's gradients at atoms other than the lanthanide and Pt differed by up to a quarter, and small ones and their asymmetries by more.", "Any hyperfine field from the 4f moments of Sm is left out.", "The remaining notes are on the crystal's structure and ground state.", "Sm is calculated as trivalent, with its 4f electrons held in the core, so their moment and levels are left out. Its PAW file is pslibrary's, regenerated with an added f projector that was set by agreement with VASP."], "caution": "Some of these results are doubtful; see the notes after them.", "structure": {"cell": {"a": 3.991, "c": 6.677}, "sites": [["Li", "1a", 0, 0, 0], ["Sm", "1b", 0, 0, 0.5], ["Cu", "2d", "1/3", "2/3", 0.1643], ["P", "2d", "1/3", "2/3", 0.769]], "relaxed_in": "r²SCAN", "starting_structure": "a calculated one from the Materials Project"}, "values": {"sites": {"Li": {"Vzz_1e21_V_per_m2": 0.02}, "Sm": {"Vzz_1e21_V_per_m2": null}, "Cu": {"Vzz_1e21_V_per_m2": 3.34, "asymmetry": 0.0, "Vzz_axis": "along c", "isotope": "63Cu", "quadrupole_coupling_size_MHz": 17.8, "highest_NQR_line_MHz": 8.89}, "P": {"Vzz_1e21_V_per_m2": -0.1, "asymmetry": 0.0}}}, "ground_state": {"method": "r²SCAN", "program": "our DFT code", "energy_above_hull_meV_per_atom": 0, "magnetic_order_without_4f_moments": "none"}, "notes_on_the_results": {"notes": ["In 10²¹ V/m², Vzz comes out as −0.44 (asymmetry 0.00) at Sm. That isn't given as a value, since the 4f electrons are frozen as a round shell, which leaves out their own gradient.", "By Löwdin's projections, Cu's d orbitals hold 9.74 electrons, and dxy + dx²−y² − (dxz + dyz)/2 − dz² is −0.03, with z along the axis of Vzz. These counts move charge from anions to cations, so they compare only between sites with like neighbours, and to about 0.03 electron. A positive imbalance makes Vzz more positive, but uneven p orbitals, which aren't counted, often outweigh it.", "At Li and P, a coarser mesh of k-points may change the gradient by up to a quarter, or by 0.04 × 10²¹ V/m² where it is small.", "At Li the asymmetry comes out as 0.00, and 7Li's coupling and highest NQR line as 0.024 and 0.012 MHz. Only Vzz is given as a value, and it shows only that the gradient is near zero, since in a metal so small a one may be mostly the k-mesh's noise."]}, "run_times": {"this_property": ["Our DFT code, r²SCAN single point with electric field gradients (6 atoms, 4,356 k-points): 10 s on 16 vCPUs (AMD EPYC).", "Our DFT code, r²SCAN single point with electric field gradients (6 atoms, 2,430 k-points): 26 s on 4 vCPUs (AMD EPYC).", "Our DFT code, r²SCAN single point (6 atoms, 1,125 k-points): 19 s on 4 vCPUs (AMD EPYC).", "Together these used 5.7 vCPU-minutes."]}}